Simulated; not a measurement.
{"formula": "BaSrPt", "space_group": "C2/m", "property": "plasma frequency and Fermi velocity", "method": {"name": "r²SCAN+rVV10", "program": "The DFT code and BoltzTraP2 26.3.1", "known_error": "In our tests on 28 metals, its plasma frequencies missed the measured ones by 13% in the median and were mostly too high, most of all in the magnets Fe and FeSn, at 1.7 and 2.6 times the measured."}, "notes": ["BoltzTraP2 interpolated the bands from 614 irreducible k-points. The sums over the Fermi surface are at 300 K, without spin–orbit coupling. The plasma frequency is Drude's, unscreened. All electrons are taken to have one mean free path λ, which isn't calculated. Correlations that make electrons heavier are left out."], "caution": "The crystal's structure or ground state is in some doubt; see the notes after the results.", "structure": {"cell": {"a": 16.457, "b": 4.435, "c": 7.704, "beta": 118.11}, "sites": [["Ba", "4i", 0.1324, 0, 0.3009], ["Sr", "4i", 0.3596, 0, 0.1946], ["Pt", "4i", 0.2504, 0, 0.7521]], "relaxed_in": "r²SCAN+rVV10", "starting_structure": "a calculated one from the Alexandria database"}, "values": {"plasma_frequency_eV": 2.39, "rms_fermi_velocity_1e5_m_per_s": 4.91, "resistivity_times_mean_free_path_1e-16_ohm_m2": 44.2, "lowest_plasma_frequency_eV": 2.33, "highest_plasma_frequency_eV": 2.44, "resistivity_times_mean_free_path_along_best_axis_1e-16_ohm_m2": 43.6, "resistivity_times_mean_free_path_along_worst_axis_1e-16_ohm_m2": 44.7}, "ground_state": {"method": "r²SCAN+rVV10", "program": "dft", "energy_above_hull_meV_per_atom": 32, "magnetic_order": "none"}, "notes_on_the_results": {"notes": ["The plasma frequency is 2.44 eV at 8° from c, 2.40 along b and 2.33 at 8° from the normal to the bc plane, with a root mean square of 2.39. On their own k-mesh, these sums have 0.37 states per eV and atom at the Fermi level.", "The resistivity times λ is 43.6 × 10⁻¹⁶ Ω m² at 16° from [10−1], 44.4 along b and 44.7 at 27° from the normal to the bc plane, with a harmonic mean of 44.2.", "The remaining notes are on the crystal's structure and ground state.", "Learned potentials relaxed some other structures of this formula and put them higher, and DFT didn't calculate them, so one may still be lower."]}, "run_times": {"this_property": ["r²SCAN+rVV10 single point with band energies, 5 runs (6 atoms, 200 k-points): from 15 s (bands at 85 k-points) to 27 s (bands at 320 k-points) on 16 vCPUs (Intel Xeon), summing to 99 s.", "BoltzTraP2, band interpolation and Boltzmann transport, 3 runs (6 atoms, 4 bands): from 2 s (85 irreducible k-points) to 4 s (614 irreducible k-points) on 4 vCPUs (AMD EPYC), summing to 9 s.", "Together these used 27 vCPU-minutes."]}}